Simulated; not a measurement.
{"title": "First ligand exchange, on hydroxylated rutile SnO₂(110), with 4.7 terminal OH and 4.7 bridging OH per nm²: In(NMe₂)₃ monomer binds at O–H and loses NMe₂ as HNMe₂", "sort": "first ligand exchange", "process": "Steps of this sort occur in a precursor's half-cycle of atomic layer deposition. These molecules and this surface are one of many combinations that were calculated for comparison, and need not be a working process.", "equation": "O–H* + In(NMe₂)₃ → O–In(NMe₂)₂* + HNMe₂", "notation": "A star marks what is bound to the surface. NMe₂ is dimethylamido. In(NMe₂)₃ arrives as a monomer. Such compounds can form dimers or chains, and the energies leave out what it takes to part those.", "surface": "hydroxylated rutile SnO₂(110), with 4.7 terminal OH and 4.7 bridging OH per nm²", "molecules": ["In(NMe₂)₃, tris(dimethylamido)indium", "HNMe₂, dimethylamine"], "series": [{"series": "on several surfaces: In(NMe₂)₃ monomer binds at X–H and loses NMe₂ as HNMe₂", "what_changes": "the surface", "here": "hydroxylated rutile SnO₂(110), with 4.7 terminal OH and 4.7 bridging OH per nm²"}, {"series": "on hydroxylated rutile SnO₂(110), with 4.7 terminal OH and 4.7 bridging OH per nm²: M(NMe₂)₃ binds at O–H and loses NMe₂ as HNMe₂", "what_changes": "the central atom M", "here": "In (monomer)"}, {"series": "on hydroxylated rutile SnO₂(110), with 4.7 terminal OH and 4.7 bridging OH per nm²: InL₃ binds at O–H and loses L as HL", "what_changes": "the ligand L", "here": "NMe₂ (monomer)"}], "method": {"slab": "The slab was cut from the bulk crystal, with 4 trilayers, of which the lowest 2 are held. Water was split on it, at places that were sought with the learned potential PET-MAD and ranked in r²SCAN+rVV10. Its back has the same ending, which is held too. The cell has r²SCAN+rVV10's own lattice constants. Binding on this face changes with the number of layers. On the bare slab, split water is bound about 0.1 eV (6%) more weakly than with five or six. For this record DFT relaxed all but the 90 held atoms of the slab's 180 (Sn₄₈H₂₄O₁₀₈), in a periodic cell of 11.71 by 11.71 Å at 70° (1.29 nm²) that is 32.5 Å high.", "dft": "Plane-wave PAW DFT in our DFT code, with a cutoff of 540 eV (around which the plane waves fade out), the Γ point alone, Gaussian smearing of 0.01 eV and a dipole correction. Each gas is one molecule in a box, at the same cutoff. Structures were converged on r²SCAN+rVV10's own forces, to 0.03 eV/Å unless a doubt says otherwise, by our optimiser, in which a learned potential only chooses the next point. Each energy is then a single point with a search for lower electronic states, magnetic ones included. The values in HSE06-D3(BJ), rev-vdW-DF2 and RPBE are such single points on r²SCAN+rVV10's structures, and not those methods' own minima or saddles. RPBE has no dispersion term, so can put a state that dispersion binds, as it does a large adsorbed molecule, far too high.", "search": "Paths were searched with the potential PET-MAD (PET-MAD-S 1.6, learned from r²SCAN without spin), with D3(BJ) added. From 28 choices of reacting atoms it relaxed 208 poses with the bonds half made, tried to climb from 34 of them to saddles, and drove the bonds from 20 other starts, and found 17 paths, repeats included. The choices were of these sorts: at an OH bonded to one Sn, with that group's own hydrogen; at an OH bonded to two Sn, with that group's own hydrogen; at an OH bonded to two Sn, with the proton of a neighbour, an OH bonded to one Sn; at an OH bonded to one Sn, with the proton of a neighbour, an OH bonded to one Sn; at an OH bonded to one Sn, with the proton of a neighbour, an OH bonded to two Sn; at an OH bonded to two Sn, with the proton of a neighbour, an OH bonded to two Sn; at an OH bonded to two Sn, with that group's own hydrogen, from a start that also touches an OH bonded to one Sn; at an OH bonded to one Sn, with that group's own hydrogen, from a start that also touches an OH bonded to two Sn; and 3 more. A second learned potential made 157 further searches for saddles and relaxed 200 poses of the adsorbed gas. One of the lowest paths was then tried in DFT. A lower path, or another reaction altogether, may exist. Any barrier between the gas and the path's start wasn't searched for in DFT. For the product, DFT also began from a like step's form, with this step's elements put in and relaxed on a learned potential.", "zero_point_terms": "They are harmonic, from the vibrations of 19 atoms at and around the reacting bonds, with all the others held. Each is for r²SCAN+rVV10's own states, and needn't suit a method whose value is between others. None is given for a value whose free molecule isn't wholly among those atoms.", "warnings": "The optimiser's points go through the program's interface for dynamics, which can warn of a trajectory's energy whenever the search jumps to an unrelated structure. A real change of electronic state at a given structure shows against its single point, and is then listed as a doubt."}, "known_errors": ["This sort of step missed our check against measurements. Against 4 measured apparent activation energies, of silanes with silica's OH and of water with Al–CH₃, with zero-point terms added, r²SCAN+rVV10 was off by 0.27 eV on average (31% of their mean size), and too low in 2. On the same structures the error was 0.26 eV (30%) in HSE06-D3(BJ), 0.28 eV (33%) in rev-vdW-DF2, 0.48 eV (56%) in RPBE. Of 5 differences over 0.3 eV between those cases, r²SCAN+rVV10 had the right sign in 3, and was off by 0.45 eV (55%) on average. One reference was measured in supercritical CO₂, and one is our slope through two measured rates. No barrier of a metal precursor, or on a nitride, was checked. As a rough test of energies, one molecule's ligand exchanges in r²SCAN+rVV10 released this share of a whole cycle's measured heat, which includes the film's condensation: 72% for Al₂O₃.", "In 97 random steps of this kind, searched with one potential, a second search with twice the tries found a path more than 0.1 eV lower, or one with no barrier, in 16, where barriers averaged 0.9 eV. Three slower ones hadn't ended, and neither search can find a mechanism that wasn't among its routes.", "On our structures, mostly of non-metals, VASP's single points repeated 133 of r²SCAN+rVV10's barriers to 0.008 eV on average (1% of their mean size), and 159 reaction energies to 0.012 eV (1%). A finer k-mesh moved such values by under 0.01 eV on average (under 1%), and by 0.17 eV at most.", "Energies are electronic ones, extrapolated to no smearing, with no zero-point, thermal or entropy terms and no spin–orbit coupling. They hold for this slab and coverage, and the slab's size wasn't varied for this case."], "doubts": ["Some of these results are doubtful; see the notes after them."], "reacting_bonds": {"site_and_mechanism": "at an OH bonded to one Sn, with the proton of a neighbour, an OH bonded to two Sn", "bonds_to_form": ["H167–N192", "In181–O174"], "bonds_to_break": ["O161–H167"], "pairs_that_the_search_drew_together": ["H175–O161"], "bonds_free_to_break_or_stay": ["In181–N192", "O174–H175"]}, "outcome": "No barrier was found along this path. DFT followed it downhill to the reacted state. It starts 0.46 eV below the reactants apart, with the gas's nearest atom 2.6 Å from one of the surface's. The path's largest rise is from the path's end to the products apart.", "values": [{"quantity": "barrier from the path's start to its end", "definition": "No saddle was found, in r²SCAN+rVV10. The other methods didn't test that.", "eV": {"r²SCAN+rVV10": 0.0}}, {"quantity": "largest rise", "definition": "Each method's own largest rise from one state to a later one, between the reactants and the products, among the states that it calculated. In r²SCAN+rVV10 it's from the path's end to the products apart.", "eV": {"r²SCAN+rVV10": 1.32, "HSE06-D3(BJ)": 1.39, "rev-vdW-DF2": 1.21, "RPBE": 0.73}, "agreement": "The slab's 3 methods with dispersion span 0.18 eV, or 14% of r²SCAN+rVV10's value.", "zero_point_term_to_add_eV": {"r²SCAN+rVV10": -0.08}}, {"quantity": "reaction energy", "definition": "The energy of the products apart less that of the reactants apart. It's negative where the step releases energy. The surface after was relaxed from this path's end, and may not be in its lowest form.", "eV": {"r²SCAN+rVV10": -1.32, "HSE06-D3(BJ)": -1.34, "rev-vdW-DF2": -1.15, "RPBE": -0.25}, "agreement": "The slab's 3 methods with dispersion agree on the sign, and span 0.19 eV, or 14% of r²SCAN+rVV10's value. RPBE, without dispersion, has the same sign as r²SCAN+rVV10."}, {"quantity": "reaction energy to the lowest product found", "definition": "The same equation's energy, to the lowest product found, which DFT relaxed from a form that this or a like step had reached. This case's series take this value. In it O158 is bonded to Sn148, Sn146 and In181; O174 is bonded to H175, Sn144 and In181; In181 is bonded to N183, N201, O158 and O174.", "eV": {"r²SCAN+rVV10": -1.73, "HSE06-D3(BJ)": -1.76, "rev-vdW-DF2": -1.49, "RPBE": -0.66}, "agreement": "The slab's 3 methods with dispersion agree on the sign, and span 0.27 eV, or 16% of r²SCAN+rVV10's value. RPBE, without dispersion, has the same sign as r²SCAN+rVV10."}, {"quantity": "reaction energy before anything leaves", "definition": "The energy of the path's end less that of the reactants apart.", "eV": {"r²SCAN+rVV10": -2.63, "HSE06-D3(BJ)": -2.73, "rev-vdW-DF2": -2.36, "RPBE": -0.98}, "agreement": "The slab's 3 methods with dispersion agree on the sign, and span 0.37 eV, or 14% of r²SCAN+rVV10's value. RPBE, without dispersion, has the same sign as r²SCAN+rVV10."}, {"quantity": "desorption energy of what leaves", "definition": "The energy of the products apart less that of the path's end. It includes the surface's relaxation afterwards, and no barrier to it was searched for.", "eV": {"r²SCAN+rVV10": 1.32, "HSE06-D3(BJ)": 1.39, "rev-vdW-DF2": 1.21, "RPBE": 0.73}, "agreement": "The slab's 3 methods with dispersion agree on the sign, and span 0.18 eV, or 14% of r²SCAN+rVV10's value. RPBE, without dispersion, has the same sign as r²SCAN+rVV10.", "zero_point_term_to_add_eV": {"r²SCAN+rVV10": -0.08}}], "notes": ["DFT's first path had no barrier, and ended on the surface, before anything left, at -2.63 eV from the reactants apart in r²SCAN+rVV10. It then tried the proposed paths whose products the potential put lower. That gave a path whose saddles and end reach -2.53 eV, and whose last energy, with any further reactions, is -2.69 eV. It was less sound or not clearly better, so this record gives the first. The first's last energy is -1.32 eV."], "states": {"about": "All of these are r²SCAN+rVV10's, unless a key names another method. An atom's number is its place in the cell, and a bonded neighbour is any atom within about 1.3 times the sum of the covalent radii, which at a saddle can be a mere contact. Energies count from the surface before the step, with any arriving gas far away. Stiff vibrations are the harmonic ones above 1300 cm⁻¹, of the atoms around the reacting bonds alone. A slab's gap and edges are those of the whole thin slab at its k-points, surface states and underside included, so they aren't the material's own. Where a molecule has no bound empty level, its LUMO is a state of its box. The dipole is the whole cell's, and is positive where its positive end is on top.", "in_order": [{"state": "the surface before the step", "is": "a minimum", "lengths_Å": {"O161–H167": 1.0, "H175–O161": 3.18, "O174–H175": 0.97}, "stiff_vibrations_per_cm": [3002, 3735], "bonded_neighbours_Å": {"O161": "H167 1.00, Sn150 2.10, Sn147 2.11", "H167": "O161 1.00", "O174": "H175 0.97, Sn144 2.02", "H175": "O174 0.97"}, "bader_charges_e": {"O161": -1.27, "H167": 0.64, "O174": -1.24, "H175": 0.59}, "gap_eV": {"r²SCAN+rVV10": 2.29, "HSE06-D3(BJ)": 3.39}, "band_edges_from_the_vacuum_eV": {"r²SCAN+rVV10": {"highest_filled": -7.49, "lowest_empty": -5.2}, "HSE06-D3(BJ)": {"highest_filled": -8.39, "lowest_empty": -5.0}}, "dipole_e_Å": -0.01}, {"state": "the arriving gas", "is": "a molecule of InC₆H₁₈N₃", "lengths_Å": {"In181–N192": 2.04}, "bonded_neighbours_Å": {"In181": "N192 2.04, N183 2.04, N201 2.04", "N192": "C193 1.45, C191 1.45, In181 2.04"}, "bader_charges_e": {"In181": 1.54, "N192": -1.21}, "homo_lumo_gap_eV": {"r²SCAN+rVV10": 2.95, "HSE06-D3(BJ)": 3.81}}, {"state": "the path's start", "is": "no minimum, but the point from which DFT's free relaxation began, as the potential's search placed it", "energy_eV": -0.46, "lengths_Å": {"H167–N192": 3.65, "In181–O174": 3.62, "O161–H167": 1.0, "H175–O161": 3.2, "In181–N192": 2.04, "O174–H175": 0.97}}, {"state": "the path's end", "is": "a minimum", "energy_eV": -2.63, "lengths_Å": {"H167–N192": 1.06, "In181–O174": 2.12, "O161–H167": 1.61, "H175–O161": 3.6, "In181–N192": 2.22, "O174–H175": 0.98}, "bonded_neighbours_Å": {"O161": "Sn150 2.01, Sn147 2.01", "H167": "N192 1.06", "O174": "H175 0.98, Sn144 2.08, In181 2.12", "H175": "O174 0.98", "In181": "N183 2.06, N201 2.08, N192 2.22, O174 2.12", "N192": "H167 1.06, C193 1.47, C191 1.48, In181 2.22"}, "bader_charges_e": {"O161": -1.28, "H167": 0.51, "O174": -1.28, "H175": 0.62, "In181": 1.7, "N192": -1.16}, "gap_eV": {"r²SCAN+rVV10": 0.38, "HSE06-D3(BJ)": 1.22}, "dipole_e_Å": 0.71}, {"state": "the surface after the step", "is": "a minimum", "lengths_Å": {"In181–O174": 2.13, "H175–O161": 3.43, "O174–H175": 0.98}, "stiff_vibrations_per_cm": [3430], "bonded_neighbours_Å": {"O161": "Sn147 1.98, Sn150 1.98", "O174": "H175 0.98, Sn144 2.09, In181 2.13", "H175": "O174 0.98", "In181": "N183 2.05, N201 2.09, O174 2.13, O158 2.33"}, "bader_charges_e": {"O161": -1.23, "O174": -1.25, "H175": 0.62, "In181": 1.72}, "gap_eV": {"r²SCAN+rVV10": 0.21, "HSE06-D3(BJ)": 0.94}, "band_edges_from_the_vacuum_eV": {"r²SCAN+rVV10": {"highest_filled": -5.01, "lowest_empty": -4.8}, "HSE06-D3(BJ)": {"highest_filled": -5.62, "lowest_empty": -4.68}}, "dipole_e_Å": 0.28, "other_bonds_since_the_reactants": "O158–In181 formed"}, {"state": "the leaving gas", "is": "a molecule of C₂H₇N", "lengths_Å": {"H167–N192": 1.01}, "bonded_neighbours_Å": {"H167": "N192 1.01", "N192": "H167 1.01, C193 1.45, C191 1.45"}, "bader_charges_e": {"H167": 0.34, "N192": -1.03}, "homo_lumo_gap_eV": {"r²SCAN+rVV10": 5.15, "HSE06-D3(BJ)": 5.6}}]}, "structures": {"about": "Positions in Å of the reacting groups and the atoms that hold them, with the vacuum along +z. The slab is periodic in its plane, so two bonded atoms may be printed a cell apart. The minima and saddles are r²SCAN+rVV10's.", "the path's start": "Sn144 5.91 8.31 18.53; Sn147 2.68 10.12 18.44; Sn150 5.30 11.96 18.44; O161 4.08 10.91 19.82; H167 4.61 10.17 20.23; O174 5.65 8.75 20.51; H175 5.07 8.08 20.90; In181 5.99 9.44 24.05; C182 4.47 6.92 24.82; N183 5.63 7.43 24.12; C184 6.24 6.45 23.24; H185 3.69 6.56 24.14; H186 4.75 6.08 25.48; H187 4.03 7.69 25.46; H188 7.09 6.87 22.71; H189 5.53 6.07 22.48; H190 6.59 5.58 23.82; C191 3.12 10.17 23.41; N192 4.40 10.70 23.84; C193 4.53 12.11 23.55; H194 2.31 10.66 23.96; H195 2.93 10.34 22.34; H196 3.06 9.10 23.60; H197 3.78 12.69 24.11; H198 4.37 12.33 22.48; H199 5.52 12.48 23.83; C200 8.03 11.36 25.36; N201 7.66 10.00 25.06; C202 8.76 9.07 25.20; H203 8.41 11.43 26.39; H204 8.83 11.75 24.71; H205 7.18 12.03 25.29; H206 9.59 9.29 24.51; H207 9.17 9.13 26.22; H208 8.43 8.05 25.03", "the path's end": "Sn144 5.91 8.28 18.51; Sn147 2.72 10.15 18.48; Sn150 5.27 11.93 18.49; O161 4.03 10.99 19.76; H167 4.44 10.67 21.28; O174 5.60 8.16 20.56; H175 4.80 7.59 20.63; In181 5.83 8.82 22.56; C182 3.76 7.25 24.23; N183 5.09 7.25 23.67; C184 5.42 5.94 23.11; H185 2.96 7.05 23.49; H186 3.67 6.48 25.00; H187 3.54 8.21 24.70; H188 6.42 5.94 22.68; H189 4.72 5.61 22.33; H190 5.40 5.18 23.91; C191 3.16 10.45 22.82; N192 4.55 10.61 22.33; C193 5.11 11.91 22.75; H194 3.14 10.48 23.91; H195 2.54 11.26 22.42; H196 2.76 9.50 22.47; H197 5.19 11.96 23.83; H198 4.47 12.72 22.39; H199 6.10 12.04 22.31; C200 8.38 10.15 23.64; N201 7.86 9.30 22.58; C202 8.69 8.10 22.44; H203 8.40 9.65 24.62; H204 9.41 10.45 23.41; H205 7.78 11.06 23.74; H206 9.71 8.38 22.17; H207 8.73 7.50 23.35; H208 8.31 7.47 21.62"}, "notes_on_the_results": {"doubts": ["The single point of the lowest product has a force of 0.08 eV/Å, where the run that made its structure had 0.01."]}, "run_times": ["search for the step's paths with the learned potential PET-MAD and D3(BJ) (208 atoms): 9,044 s on 16 vCPUs (AMD EPYC).", "first guesses at the step's saddles with the learned potential PET-MAD and D3(BJ) (208 atoms): 736 s on 16 vCPUs (Intel Xeon).", "searches for saddles and their ends with a learned potential, and not DFT, 3 runs (208 atoms): 47 to 393 s each on one shared H100.", "turning groups about their bonds, with no energies: 8 s on 4 vCPUs (Intel Xeon).", "relaxations with a learned potential, and not DFT, 2 runs (198 to 208 atoms): 56 to 95 s each on one shared H100.", "checks of the proposed structures with the learned potential PET-MAD and D3(BJ) (208 atoms): 450 s on 8 vCPUs (Intel Xeon).", "r²SCAN+rVV10 relaxation in our DFT code, with the learned potential PET-MAD choosing the steps, 10 runs (180 to 208 atoms): 51 to 575 s each on 16 vCPUs (AMD EPYC, AMD EPYC 9755, Intel Xeon).", "r²SCAN+rVV10 single point in our DFT code, with a search for lower electronic states, 15 runs (180 to 208 atoms): 71 to 594 s each on 16 vCPUs (AMD EPYC, AMD EPYC 9755, Intel Xeon).", "r²SCAN+rVV10 relaxation of a molecule in our DFT code, with the learned potential PET-MAD choosing the steps (28 atoms): 374 s on 16 vCPUs (Intel Xeon).", "r²SCAN+rVV10 single point of a molecule in our DFT code, with a search for lower electronic states (28 atoms): 30 s on 16 vCPUs (AMD EPYC).", "r²SCAN+rVV10 search for saddles and their ends in our DFT code, with the learned potential PET-MAD choosing the steps, 2 runs (208 atoms): 800 to 4,319 s each on 16 vCPUs (AMD EPYC, Intel Xeon).", "search for the lowest product with the learned potential PET-MAD and D3(BJ) (208 atoms): 1,771 s on 16 vCPUs (AMD EPYC).", "relaxations with the learned potential PET-MAD and D3(BJ) (198 atoms): 314 s on 16 vCPUs (Intel Xeon).", "r²SCAN+rVV10 relaxation of a molecule in our DFT code, with the learned potential PET-MAD choosing the steps, 3 runs (10 atoms): 26 to 43 s each on 8 vCPUs (AMD EPYC, Intel Xeon).", "r²SCAN+rVV10 single point of a molecule in our DFT code, with a search for lower electronic states, 3 runs (10 atoms): 25 to 77 s each on 8 vCPUs (AMD EPYC, Intel Xeon).", "rev-vdW-DF2 single point in our DFT code, with a search for lower electronic states, 2 runs (180 to 198 atoms): 87 to 587 s each on 16 vCPUs (AMD EPYC, AMD EPYC 9755).", "RPBE single point in our DFT code, with a search for lower electronic states, 2 runs (180 to 198 atoms): 76 to 359 s each on 16 vCPUs (AMD EPYC, AMD EPYC 9755).", "HSE06-D3(BJ) single point in our DFT code, with a search for lower electronic states (198 atoms): 23 s on one H100.", "rev-vdW-DF2 single point of a molecule in our DFT code, with a search for lower electronic states (28 atoms): 32 s on 16 vCPUs (Intel Xeon).", "RPBE single point of a molecule in our DFT code, with a search for lower electronic states (28 atoms): 27 s on 16 vCPUs (Intel Xeon).", "HSE06-D3(BJ) single point of a molecule in our DFT code, with a search for lower electronic states (28 atoms): 12 s on one H100.", "rev-vdW-DF2 single point of a molecule in our DFT code, with a search for lower electronic states (10 atoms): 20 s on 8 vCPUs (AMD EPYC).", "RPBE single point of a molecule in our DFT code, with a search for lower electronic states (10 atoms): 13 s on 8 vCPUs (AMD EPYC).", "HSE06-D3(BJ) single point of a molecule in our DFT code, with a search for lower electronic states (10 atoms): 24 s on 8 vCPUs (AMD EPYC).", "HSE06-D3(BJ) single point in our DFT code, with a search for lower electronic states (180 atoms): 20 s on one H200.", "rev-vdW-DF2 single points on 2 structures in our DFT code, with a search for lower electronic states (208 atoms): 259 s on 16 vCPUs (AMD EPYC).", "RPBE single points on 2 structures in our DFT code, with a search for lower electronic states (208 atoms): 412 s on 16 vCPUs (Intel Xeon).", "HSE06-D3(BJ) single points on 2 structures in our DFT code, with a search for lower electronic states (208 atoms): 42 s on one H100.", "r²SCAN+rVV10 force constants by finite differences in our DFT code, 9 runs (28 to 208 atoms): 567 to 2,183 s each on 16 vCPUs (AMD EPYC, Intel Xeon).", "r²SCAN+rVV10 force constants by finite differences in our DFT code (10 atoms): 162 s on 8 vCPUs (AMD EPYC).", "rev-vdW-DF2 single points on 4 structures in our DFT code, with a search for lower electronic states (208 atoms): 812 s on 16 vCPUs (AMD EPYC).", "RPBE single points on 4 structures in our DFT code, with a search for lower electronic states (208 atoms): 709 s on 16 vCPUs (Intel Xeon).", "HSE06-D3(BJ) single points on 4 structures in our DFT code, with a search for lower electronic states (208 atoms): 100 s on one H100."]}